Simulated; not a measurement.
{"formula": "MnO", "space_group": "Fm-3m", "property": "magnetocrystalline anisotropy and orbital moments", "method": {"name": "r²SCAN with spin–orbit coupling, in the projected form, by second variation", "program": "dft", "known_error": "On insulators with first-row d³ or high-spin d⁵ ions in our tests, it missed the measured anisotropy by up to 0.35 meV per magnetic atom. On eight of those in the DFT code, second variation missed by up to 0.13 meV, which was half of that crystal's measured value, and gave the wrong sign for one with a tiny anisotropy. r²SCAN has no unique form for spins that can tilt. On 60 random magnets with small cells, in the DFT code but with older PAW data and coarser k-meshes, the spin–orbit part in its multicollinear form, which we trust less, differed from the projected form's by a median of 21%, and had the other sign for 6. In the projected form, second variation came within 10% of self-consistent runs for 56 of the 58 of those that had both."}, "notes": ["In the calculated order, spins are opposed in half of the Mn–Mn pairs at 3.14 Å and in all at 4.44 Å. The real crystal's pattern can be another.", "Spin–orbit coupling is added to the collinear state by second variation. In r²SCAN the spin moments within atomic spheres are Mn ±4.20 μB. This calculation leaves out the U, so its moments and gap differ from the ground state's. Without spin–orbit coupling, and on a rough k-mesh, the gap is about 1.7 eV.", "The anisotropy is for 0 K, and includes the dipolar energy. We haven't tested the orbital moments against measurements.", "The remaining notes are on the crystal's structure and ground state.", "In our tests on oxides of divalent Mn or Ni, the gap in r²SCAN with a U was mostly too narrow, by up to 1.8 eV.", "r²SCAN+U can choose the wrong magnetic order, or give one to a crystal that really has none."], "caution": "The crystal's structure or ground state is in some doubt; see the notes after the results.", "values": {"anisotropy_constant_MJ_per_m3": -1.89, "anisotropy_energy_meV_per_magnetic_atom": -0.26, "easy_plane_at_right_angles_to": "[1 1 −1]", "direction_is_clear_of_the_known_error": false, "orbital_moments_μB": {"spins along [1 1 −1]": {"Mn": 0.003}, "spins along [1 −1 0]": {"Mn": 0.002}}}, "structure": {"cell": {"a": 4.442}, "sites": [["Mn", "4a", 0, 0, 0], ["O", "4b", 0.5, 0.5, 0.5]], "relaxed_in": "r²SCAN+U (U = 1.7 eV on Mn)", "starting_structure": "a measured one from the Crystallography Open Database"}, "ground_state": {"method": "r²SCAN+U", "program": "dft", "energy_above_hull_meV_per_atom": 0, "magnetic_order": "antiferromagnetic"}, "notes_on_the_results": {"notes": ["The spins come out lying in the plane at right angles to [1 1 −1]. Along [1 1 −1] they cost 0.259 meV per magnetic atom more, so K = −1.89 MJ/m³. In our tests on insulators semilocal functionals have missed by as much as this K, so which direction is easiest is in some doubt. The order has less symmetry than the crystal, and this is for the domain whose spins are reversed by the shortest step along [110] and kept by that along [011].", "In meV per magnetic atom, the energy along [1 −1 0] less that along [1 1 −1] is made of +0.011 from spin–orbit coupling in second variation and −0.270 from the dipolar fields between the atoms (without a sample's shape). Half the change in each element's spin–orbit energy is Mn +0.011, O +0.000. That splits what two elements cause together equally between them, and would add up to the first part if second order were exact.", "Orbital moments are means over a site's atoms, projected on orthogonalised (Löwdin) atomic orbitals, in second variation, and positive where parallel to the atom's spin.", "The dipolar part is summed over the spin density of the run without spin–orbit coupling. It leaves out each atom's field on itself, taking an atom to be all the points that lie nearest to it. With touching spheres as the atoms, it would be −0.268 meV per magnetic atom, in place of −0.270.", "In its projected form, r²SCAN sees the spin density only along the direction that is being tested, so a tilt of the spins away from that direction has no exchange field.", "The finest k-mesh has 1,568 points, with a smearing of 0.05 eV. The directions are compared by their free energies at that smearing. The PAW data and the cutoff, of 594 eV, are the defaults of the DFT code.", "The remaining notes are on the crystal's structure and ground state.", "The lowest calculated mixture of competing phases rests on the fitted energy of Mn, with which that metal's compounds are usually off by 0.1 eV for each of its atoms, and seldom by over 0.3. Alloys and other metal-rich compounds of Mn are left out in r²SCAN+U, and one of them might lower the mixture.", "In its magnetic order, a distortion strains the crystal by up to 1.4%, which is averaged out in the structure that is given."]}, "run_times": {"this_property": ["r²SCAN single point (4 atoms, 196 k-points, spin-polarised): 4 s on 4 vCPUs (Intel Xeon).", "NumPy and SciPy, dipolar sum over the spin density: 1 s on 4 vCPUs (Intel Xeon).", "r²SCAN single point with force-theorem magnetic anisotropy, continued from the converged state (4 atoms, 196 k-points, 1,568-point k-mesh for the non-self-consistent bands, spin-polarised): 24 s on 4 vCPUs (Intel Xeon).", "Together these used 1.9 vCPU-minutes."]}}